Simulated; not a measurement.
{"material": "amorphous Si₅₇Al₁₆Mg₁₆Sr₁₁ oxide", "family": "silicate glasses and oxynitrides", "design": {"base": "Si", "second": "Al", "second_percent": 16, "third": "Mg", "third_percent": 16, "fourth": "Sr", "fourth_percent": 11, "nitrogen": 0}, "nominal_atomic_percent": {"Al": 6.04, "Mg": 6.04, "O": 62.26, "Si": 21.51, "Sr": 4.15}, "method": "One cell of this glass, which learned potentials quenched from the melt and DFT then relaxed. One cell's values scatter about the glass's. Springs kept the hot anions from pairing. So fast a quench leaves more disorder than a real glass has, and the composition may really crystallise or unmix. VASP then calculated the cells in r²SCAN+rVV10 at one k-point, without spin. A learned potential proposes how the ions follow a strain or a field, and directions in which it slides are pinned. That can leave one cell's modulus a fifth too high. The moduli are Voigt's averages, an upper bound. Neighbours are counted within 1.32 times the cation's usual distance to its three nearest anions, and their means are over the cations. The mean bond length averages each kind of bond's median. The formation energy is from the elements' crystals and molecules, with no correction. The electrons' responses are plain r²SCAN's. The spectrum is of independent electrons on a finer mesh, with the empty bands raised by HSE06's shift. Tauc's line is fitted where α is 30,000 to 200,000 per cm, and no gap is given where it ends well below the cells' lowest transitions. The index is at 633 nm, from ε∞ in a finite field, with that spectrum's dispersion.", "check_against_measurements": {"summary": "Against measurements on dense films and bulk glasses of oxides and oxynitrides, this method's mean error, and its root-mean-square error in a change, were: density 1% low and 5% (45 cases); Young's modulus 18% low and 21% (29 cases); index 1% high and 3% (34 cases); dielectric constant κ 3% low and 37% (76 cases); Tauc gap 13% low and 23% (31 cases, and 1 with no value). Over amorphous materials of all sorts, they were 1% high and 2% for 50 bond lengths, and 1% high and 13% for 53 coordination numbers. No formation energy or thermal conductivity was compared.", "properties": {"density": {"bar": "met", "least_change_taken_as_resolved": "12%"}, "Young's modulus": {"bar": "missed, with an error in a change of 21% (23% among films), against a bar of 11% and 64% for predicting no change", "least_change_taken_as_resolved": "26%"}, "refractive index": {"bar": "missed, with an error in a change of 4.1% among films, against a bar of 3.5% and 19% for predicting no change", "least_change_taken_as_resolved": "7%"}, "dielectric constant κ": {"bar": "missed, with an error in a change of 37% (45% among films), against a bar of 15% and 90% for predicting no change", "least_change_taken_as_resolved": "57%"}, "Tauc gap": {"bar": "missed, with an error in a change of 23%, against a bar of 9% and 39% for predicting no change", "least_change_taken_as_resolved": "26%"}, "mean bond length": {"bar": "missed, with an error in a change of 2.7% among films, against a bar of 2% and 22% for predicting no change", "least_change_taken_as_resolved": "4%"}, "mean coordination number": {"bar": "missed, with an error in a change of 13% (15% among films), against a bar of 10% and 69% for predicting no change", "least_change_taken_as_resolved": "17%"}}}, "atoms_in_the_cell": {"Al": 6, "Mg": 6, "O": 61, "Si": 21, "Sr": 4}, "density_g_per_cm3": 2.8, "youngs_modulus_gpa": 70.71, "mean_coordination": 4.459, "mean_bond_length_angstrom": 1.89, "formation_energy_ev_per_atom": -3.061, "static_dielectric_constant": 6.675, "refractive_index": 1.565, "tauc_gap_ev": 6.055, "bulk_modulus_gpa": 53.512, "shear_modulus_gpa": 27.626, "electronic_dielectric_constant": 2.417, "hse06_gap_between_levels_at_gamma_ev": 4.726, "failures": [], "structure_from_the_learned_potential": {"cubic_cell_side_angstrom": 10.984, "positions_angstrom": {"Al": [[0.621, 5.487, 8.851], [6.469, 1.092, 0.561], [2.068, 3.617, 6.952], [10.869, 10.657, 9.937], [8.469, 5.696, 1.163], [4.477, 1.99, 5.793]], "Mg": [[9.566, 3.985, 5.195], [3.212, 5.389, 9.522], [9.677, 2.194, 1.921], [1.563, 1.709, 0.988], [6.845, 3.855, 6.192], [5.213, 5.89, 1.135]], "O": [[8.684, 7.872, 7.361], [0.631, 0.883, 5.123], [3.699, 9.598, 10.698], [1.817, 2.402, 3.435], [2.076, 5.119, 7.921], [6.883, 10.026, 3.282], [5.979, 8.406, 9.879], [4.522, 4.671, 10.711], [9.687, 0.915, 10.019], [7.613, 9.232, 0.875], [10.58, 4.147, 8.578], [7.946, 4.106, 1.746], [1.767, 2.242, 7.983], [10.178, 2.782, 3.788], [8.345, 6.121, 3.053], [3.481, 6.375, 1.805], [8.667, 3.505, 6.815], [6.227, 1.96, 6.281], [5.645, 8.745, 5.255], [3.802, 0.716, 8.74], [10.968, 9.565, 0.348], [10.884, 7.044, 8.738], [4.055, 9.181, 8.093], [7.635, 10.639, 5.642], [7.953, 0.88, 1.618], [8.377, 5.53, 8.316], [0.992, 9.018, 5.313], [3.921, 0.33, 6.176], [9.113, 6.011, 5.616], [8.291, 3.045, 9.352], [8.228, 8.299, 4.694], [8.36, 0.93, 7.704], [5.523, 10.788, 1.137], [3.748, 3.408, 6.434], [4.326, 2.204, 4.048], [0.892, 9.142, 2.701], [3.093, 4.689, 3.861], [0.775, 3.552, 5.659], [6.645, 5.915, 6.419], [2.109, 7.05, 3.914], [3.609, 7.216, 9.786], [7.105, 6.652, 0.537], [10.033, 5.676, 0.542], [10.358, 9.587, 8.591], [0.173, 3.23, 0.89], [5.574, 2.53, 0.645], [5.825, 5.329, 2.958], [9.384, 9.86, 2.593], [2.984, 0.521, 1.536], [1.372, 5.341, 10.501], [1.404, 0.564, 9.991], [3.009, 2.543, 10.366], [10.518, 7.25, 3.818], [3.351, 3.358, 1.712], [3.687, 9.157, 2.304], [7.029, 0.835, 9.947], [7.618, 3.897, 4.431], [8.664, 7.997, 9.924], [5.999, 10.735, 7.657], [0.082, 0.709, 1.885], [1.07, 5.407, 2.138]], "Si": [[2.461, 1.5, 9.191], [4.009, 10.299, 1.234], [9.689, 8.094, 8.686], [2.45, 5.824, 2.862], [4.201, 3.209, 0.317], [0.88, 8.131, 4.033], [9.032, 4.018, 8.296], [7.301, 8.124, 10.757], [0.405, 4.807, 0.755], [7.034, 0.621, 6.818], [3.259, 3.141, 3.308], [6.973, 9.39, 4.75], [7.264, 4.679, 3.117], [4.388, 10.699, 7.619], [0.578, 2.35, 4.529], [4.371, 8.597, 9.596], [8.352, 1.404, 9.31], [8.093, 6.384, 6.957], [7.89, 10.283, 2.064], [9.028, 6.986, 4.28], [10.816, 10.119, 1.869]], "Sr": [[10.204, 10.386, 6.218], [2.679, 10.746, 3.986], [2.029, 7.967, 0.608], [4.707, 6.658, 4.972]]}}, "structure_relaxed_by_dft": {"cubic_cell_side_angstrom": 10.967, "positions_angstrom": {"Al": [[0.627, 5.488, 8.83], [6.465, 1.089, 0.57], [2.071, 3.616, 6.929], [10.849, 10.643, 9.929], [8.455, 5.674, 1.157], [4.481, 1.981, 5.776]], "Mg": [[9.54, 3.966, 5.188], [3.218, 5.377, 9.492], [9.658, 2.199, 1.902], [1.558, 1.71, 0.989], [6.823, 3.853, 6.19], [5.208, 5.883, 1.117]], "O": [[8.678, 7.874, 7.335], [0.626, 0.88, 5.101], [3.683, 9.582, 10.687], [1.82, 2.404, 3.422], [2.077, 5.11, 7.9], [6.861, 10.016, 3.288], [5.965, 8.398, 9.864], [4.531, 4.664, 10.677], [9.672, 0.921, 10.031], [7.602, 9.203, 0.885], [10.558, 4.155, 8.583], [7.947, 4.074, 1.731], [1.769, 2.249, 7.968], [10.161, 2.79, 3.765], [8.334, 6.087, 3.041], [3.482, 6.367, 1.795], [8.646, 3.511, 6.814], [6.222, 1.948, 6.276], [5.61, 8.757, 5.275], [3.806, 0.719, 8.727], [10.944, 9.544, 0.352], [10.876, 7.046, 8.712], [4.032, 9.167, 8.08], [7.637, 10.614, 5.642], [7.944, 0.872, 1.619], [8.349, 5.536, 8.313], [1.001, 9.001, 5.32], [3.918, 0.33, 6.161], [9.098, 5.992, 5.61], [8.271, 3.051, 9.356], [8.174, 8.257, 4.68], [8.36, 0.933, 7.703], [5.515, 10.766, 1.134], [3.753, 3.401, 6.416], [4.337, 2.2, 4.033], [0.893, 9.133, 2.706], [3.094, 4.683, 3.861], [0.777, 3.546, 5.646], [6.628, 5.914, 6.398], [2.106, 7.038, 3.91], [3.595, 7.202, 9.773], [7.093, 6.63, 0.529], [10.02, 5.672, 0.536], [10.342, 9.587, 8.578], [0.186, 3.223, 0.882], [5.573, 2.527, 0.654], [5.815, 5.299, 2.933], [9.366, 9.831, 2.606], [2.976, 0.526, 1.535], [1.38, 5.338, 10.477], [1.401, 0.563, 9.971], [3.005, 2.542, 10.35], [10.494, 7.248, 3.808], [3.354, 3.365, 1.704], [3.679, 9.139, 2.309], [7.015, 0.833, 9.936], [7.597, 3.873, 4.428], [8.646, 7.988, 9.899], [5.998, 10.707, 7.653], [0.081, 0.71, 1.89], [1.07, 5.4, 2.134]], "Si": [[2.461, 1.499, 9.175], [4.001, 10.282, 1.237], [9.675, 8.093, 8.664], [2.451, 5.815, 2.856], [4.202, 3.207, 0.312], [0.877, 8.118, 4.035], [9.008, 4.025, 8.296], [7.288, 8.105, 10.739], [0.412, 4.802, 0.744], [7.035, 0.617, 6.817], [3.264, 3.138, 3.299], [6.948, 9.376, 4.755], [7.252, 4.641, 3.104], [4.386, 10.679, 7.604], [0.576, 2.352, 4.509], [4.357, 8.584, 9.582], [8.342, 1.41, 9.307], [8.076, 6.383, 6.944], [7.873, 10.259, 2.072], [9.006, 6.962, 4.27], [10.794, 10.102, 1.875]], "Sr": [[10.188, 10.366, 6.203], [2.662, 10.729, 3.986], [2.012, 7.95, 0.609], [4.708, 6.656, 4.939]]}}, "run_times": ["melt and quench on the learned potential PET-MAD-S 1.6 (with VASP's single points, to correct its pressure), 6 runs (98 to 101 atoms): 2,470 to 3,075 s each on 4 vCPUs (Intel Xeon).", "r²SCAN+rVV10 relaxation in VASP, 6 runs (98 to 101 atoms): 201 to 512 s each on 16 vCPUs (AMD EPYC, Intel Xeon).", "r²SCAN response to a field in VASP, 4 runs (98 to 101 atoms): 703 to 1,437 s each on 16 vCPUs (AMD EPYC, Intel Xeon).", "r²SCAN+rVV10 force constants in VASP, 4 runs (98 to 101 atoms): 583 to 713 s each on 16 vCPUs (AMD EPYC).", "r²SCAN+rVV10 elastic constants in VASP, 5 runs (98 to 101 atoms): 542 to 965 s each on 16 vCPUs (AMD EPYC, Intel Xeon).", "HSE06 levels in VASP, 4 runs (98 to 101 atoms): 107 to 172 s each on 16 vCPUs (AMD EPYC, Intel Xeon).", "r²SCAN optical spectrum in VASP, 4 runs (98 to 101 atoms): 374 to 590 s each on 16 vCPUs (AMD EPYC, Intel Xeon).", "r²SCAN response to a field in VASP (again, by damped steps, as the Born charges had missed their sum rule) (98 atoms): 843 s on 16 vCPUs (Intel Xeon).", "r²SCAN+rVV10 elastic constants in VASP, with no result: 882 s on 16 vCPUs (AMD EPYC)."]}